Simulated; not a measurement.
{"formula": "Ba3MgGa3", "space_group": "P6_3/mmc", "property": "Bader charges", "method": {"name": "r²SCAN, with Bader's analysis of the density", "program": "our DFT code", "known_error": "In our tests on over 100 crystals, our DFT code's and VASP's mean charges of an element differed by 0.01 e in the median, and by about 0.3 e at most, in perchlorates, where our DFT code's match a calculation with all the electrons."}, "notes": ["A Bader charge is not an oxidation state: in a salt it's usually smaller, and in an alloy it also counts how the atoms share the space.", "Our own script averages the atoms' charges, and gives any maximum of the density on a bond between two like atoms of a non-metal or metalloid to those atoms.", "Electrons between the atoms, as in an electride, count as an atom's unless the density has a maximum there."], "caution": "The crystal's structure or ground state is in some doubt; see the notes after the results.", "values": {"mean_charges_e": {"Ba": 1.08, "Mg": 0.18, "Ga": -1.14}, "mean_basin_volumes_Å3": {"Ba": 32.2, "Mg": 29.2, "Ga": 36.8}}, "structure": {"cell": {"a": 5.782, "c": 16.329}, "sites": [["Ba", "2b", 0, 0, 0.25], ["Ba", "4f", "1/3", "2/3", 0.602], ["Mg", "2a", 0, 0, 0], ["Ga", "2c", "1/3", "2/3", 0.25], ["Ga", "4f", "1/3", "2/3", 0.1016]], "relaxed_in": "r²SCAN", "starting_structure": "a calculated one from the Alexandria database"}, "ground_state": {"method": "r²SCAN", "program": "our DFT code", "energy_above_hull_meV_per_atom": 85, "magnetic_order": "ferromagnetic"}, "notes_on_the_results": {"notes": ["The remaining notes are on the crystal's structure and ground state.", "The crystal's relaxation moved far from the starting structure.", "The crystal's relaxation began in space group Cmcm with 14 atoms in the primitive cell, and ended within 0.03 Å of the higher symmetry of space group P6_3/mmc.", "DFT often gives a metal weak moments that the real one lacks, so this one's may not be real."]}, "run_times": {"this_property": ["Our DFT code, r²SCAN single point with Bader charges (14 atoms, 225 k-points, spin-polarised): 1.9 min on 16 vCPUs (Intel Xeon)."]}}